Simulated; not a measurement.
{"formula": "AgVCl5", "space_group": "C2/c", "property": "relaxed structure and formation energy", "method": {"name": "r²SCAN+U+rVV10 (U = 1 eV on V)", "program": "dft", "known_error": "On oxides and halides with a U in our tests, it missed measured formation enthalpies by 0.03 eV per atom and volumes by 2% on average. Its competing phases and elements may have used any of our builds. Put on one zero, their energies agreed within 0.13 meV per atom in nine of ten, but about one magnetic run in fifty ended in another state."}, "notes": ["DFT took every step of the relaxation. No distortion of lower symmetry was looked for, except any that an order of spins or orbitals brings, so the crystal may be unstable against one.", "The hull is built from a list of measured and predicted phases of these elements, in the same method. Most of those were relaxed by a learned potential and then loosely by DFT, which in a few left the potential's cell as it was.", "The energies of the metals with a U, and of O₂, F₂ and Cl₂, each have a shift that is fitted to measured formation enthalpies.", "A label such as Cl1 counts that element's sites, in the structure's order.", "The formation energy is relative to fcc Ag, V's fitted energy and Cl₂'s fitted energy.", "In our tests on five chlorides and bromides, the gap in r²SCAN with a U was up to 1.5 eV too narrow.", "r²SCAN+U+rVV10 can choose the wrong magnetic order, or give one to a crystal that really has none.", "A U can give moments to a compound with one d electron that really has none, as it does the metal SrVO₃, and VO₂, whose ions really pair."], "caution": "Some of these results are doubtful; see the notes after them.", "values": {"formation_energy_eV_per_atom": -0.976, "energy_above_hull_meV_per_atom": 97, "band_gap_eV": 0.59, "gap_is_direct": false, "least_direct_gap_eV": 0.66, "density_g_per_cm3": 2.75, "volume_Å3_per_atom": 28.96, "magnetic_order": "ferromagnetic", "kind_of_order_is_decided_in_this_method": false, "net_moment_μB_per_formula_unit": 1.0, "dimensions_of_bonding": 1, "is_polar": false, "nearest_neighbours_Å": {"V–Cl": 2.13, "Ag–Cl": 2.37}, "neighbours": {"Ag": "6 Cl (2 at 2.37, 2 at 3.09 and 2 at 3.35 Å, the nearest two 180° apart) and 2 Ag at 3.04 Å", "V": "4 Cl (2 at 2.13 and 2 at 2.16 Å) [VCl₄ tetrahedron]", "Cl1": "2 Ag at 2.37 Å (80° apart)", "Cl2": "1 V at 2.13 Å", "Cl3": "1 V at 2.16 Å and 2 Ag at 3.09 and 3.35 Å"}, "lowest_mixture_of_other_formulas": [{"formula": "Ag3Cl5", "space_group": "C2/m", "share_of_atoms": 0.381, "formation_energy_eV_per_atom": -0.551, "structure_is_by_analogy": true}, {"formula": "VCl3", "space_group": "P-1", "share_of_atoms": 0.381, "formation_energy_eV_per_atom": -1.498, "structure_is_from": "the Materials Project"}, {"formula": "VCl4", "space_group": "P2/m", "share_of_atoms": 0.238, "formation_energy_eV_per_atom": -1.225, "structure_is_by_analogy": true}], "energy_above_that_mixture_meV_per_atom": 97}, "structure": {"cell": {"a": 9.352, "b": 16.455, "c": 6.088, "beta": 120.06}, "sites": [["Ag", "4a", 0, 0, 0], ["V", "4e", 0, 0.3554, 0.25], ["Cl", "4e", 0, 0.8893, 0.25], ["Cl", "8f", 0.1335, 0.2823, 0.126], ["Cl", "8f", 0.1792, 0.432, 0.5491]], "relaxed_in": "r²SCAN+U+rVV10 (U = 1 eV on V)", "before_relaxation": {"source": "a calculated one from the Alexandria database", "space_group": "C2/c", "cell": {"a": 10.551, "b": 15.27, "c": 7.765, "beta": 117.67}, "sites": [["Ag", "4a", 0, 0, 0], ["V", "4e", 0, 0.3526, 0.25], ["Cl", "4e", 0, 0.91, 0.25], ["Cl", "8f", 0.1055, 0.2715, 0.1307], ["Cl", "8f", 0.1588, 0.4343, 0.4709]]}}, "notes_on_the_results": {"notes": ["The lowest orders that were compared lie within 1 meV per magnetic atom of each other, so in this method the crystal would order only below about 10 K, if at all, unless other pairs of spins couple more strongly.", "The crystal's relaxation moved far from the starting structure.", "Through its 6 Cl, Ag shares faces with 2 Ag, and corners with 4 V. Through its 4 Cl, V shares corners with 4 Ag.", "The strongest bonds, judged by their lengths, form chains and separate VCl₄ groups, and the shortest contact between those is Ag–Cl at 3.09 Å.", "Started from a learned potential's guess instead, DFT relaxes the crystal into another form, which isn't clearly lower.", "The magnetic order is undecided, since the lowest states are too close to rank with confidence.", "The gap depends on the order: in r²SCAN+U+rVV10 and on the same k-points, another state, with opposed spins and no net moment, has a gap that is 0.09 eV wider.", "Occupations of the d shells' natural orbitals, out of 1 for each spin, with U = 1 eV on V: V, majority 0.99, 0.36, 0.35, 0.29, 0.28 and minority 0.29, 0.28, 0.26, 0.20, 0.14.", "The electrons with a U may settle in several states, and this is the lowest that a search found in this cell.", "The band gap is indirect, from the zone-boundary point k = (0.5, 0.5, 0) to the zone-boundary point k = (0, 1, 0). Both edges of the gap belong to the majority spin. The least direct gap within one spin lies at Γ. Here k is in the reciprocal axes of the conventional cell."]}, "run_times": {"relaxation_and_ground_state": ["The learned potential PET-OMat, first guess at the structure, which DFT may not use (14 atoms): 12 s on 4 vCPUs (Intel Xeon).", "r²SCAN+U+rVV10 single point, 38 runs (spin-polarised): from 6 s (14 atoms, 54 k-points, light settings) to 68 s (28 atoms, 30 k-points, light settings) on 16 vCPUs, summing to 15 min.", "r²SCAN+U+rVV10 single point, 8 runs (14 atoms): from 7 s (12 k-points, spin-polarised, light settings) to 40 s (48 k-points, light settings) on 4 vCPUs, summing to 2.3 min.", "r²SCAN+U+rVV10 search for the lowest filling of the orbitals, 5 runs (14 atoms, spin-polarised, light settings): from 36 s (9 k-points) to 4.8 min (6 k-points) on 4 vCPUs, summing to 14 min.", "r²SCAN+U+rVV10 relaxation, 12 runs (spin-polarised): from 9 s (14 atoms, 24 k-points, 2 steps) to 1.7 min (14 atoms, 45 k-points, 11 steps) on 16 vCPUs, summing to 7.5 min.", "r²SCAN+U+rVV10 single point with band energies, 2 runs (14 atoms, 90 k-points, spin-polarised): 10 s (bands at 37 k-points) and 37 s (bands at 118 k-points) on 16 vCPUs.", "Together these used 7.2 vCPU-hours."]}}